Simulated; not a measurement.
{"formula": "SmNbO4", "space_group": "C2/c", "property": "the electronic and static permittivities, Born charges and optical vibrations at Γ", "method": {"name": "the dielectric response, starting from the crystal as relaxed in revPBE+D3", "program": "our DFT code", "run_in": "revPBE+D3", "as_run": ["Our DFT code calculated the response to a field and the vibrations at Γ by perturbation theory in revPBE+D3, for the relaxed crystal."], "by_quantity": ["birefringence: revPBE+D3, of the electrons alone, at long wavelengths; in size", "refractive index: revPBE+D3, of the electrons alone, at long wavelengths"], "in_general": "Perturbation theory gives the electronic permittivity and, except in most magnets, the Born charges. Where it can't take the ground state's functional, another stands in. Harmonic vibrations give the ions' part. Against measurements, r²SCAN's electronic permittivity was typically 5% off (HSE06's 2%), at worst 31% high or 66% low, and the top frequency 3%. Across 120 crystals, r²SCAN's static permittivity was typically 4% off below 20, and 21% above. Our DFT code gives the electrons' response and force constants. A repeat uses VASP. Our own scripts take slopes where runs give only forces or Berry phases, impose symmetry and sum rules, find the modes, and apply Gonze and Lee's formulas.", "caveats": ["Our PAW files hold the 4f electrons of Sm in the core, as those of a trivalent ion, so its 4f moments and levels are left out unless a method treats that shell by name."]}, "notes": ["Our DFT code calculated the response to a field and the vibrations at Γ by perturbation theory in revPBE+D3, for the relaxed crystal."], "values": {"electronic_permittivity": 4.74, "static_permittivity": 21.8, "refractive_index": 2.176, "birefringence": 0.113, "lowest_optical_vibration_at_Γ_in_cm⁻¹": 111, "highest_vibration_at_Γ_without_the_longitudinal_shift_in_cm⁻¹": 796, "highest_vibration_at_Γ_with_the_longitudinal_shift_in_cm⁻¹": 823}, "structure": {"cell": {"a": 7.234, "b": 11.235, "c": 5.167, "beta": 131.95}, "sites": [["Sm", "4e", 0, 0.128, 0.25], ["Nb", "4e", 0, 0.6092, 0.25], ["O", "8f", 0.1562, 0.291, 0.6602], ["O", "8f", 0.246, 0.4664, 0.1907]], "relaxed_in": "revPBE+D3", "starting_structure": "a calculated one from the Materials Project"}, "notes_on_the_results": {"notes": ["Electronic permittivity ε∞, with the ions held: 4.52 along b, and from 4.67 to 5.01 in the plane of a and c, with a mean of 4.74. Well below the gap and above the vibrations, the mean gives a refractive index of 2.176, and the birefringence is 0.113.", "Born charges in e, as means over directions: Sm +4.45, Nb +5.30 (principal values +4.75, +5.02 and +6.13), O1 −2.42 (principal values −4.12, −1.90 and −1.24), O2 −2.45 (principal values −3.83, −1.82 and −1.71).", "Static permittivity, with the ions free and the cell held: 13.3 along b, and from 15.9 to 36.2 in the plane of a and c, with a mean of 21.8. Of the 17.1 that the ions add to the mean, 8.08 comes from the vibration at 111 cm⁻¹ (kinetic energy 86% O and 11% Nb), 1.70 from that at 224 cm⁻¹ (90% O) and 1.67 from that at 162 cm⁻¹ (86% O and 14% Sm). The polar vibrations' mean frequency, weighted by what each adds and taken over inverse squares, is 144 cm⁻¹.", "Optical vibrations at Γ, without the longitudinal shift, run from 111 to 796 cm⁻¹, and number 33. The lowest one's kinetic energy is 86% O and 11% Nb, and the highest one's 96% O. With the field that a long polar wave brings, the highest frequency in any direction is 823 cm⁻¹, and that vibration's kinetic energy is 81% O and 18% Nb."]}, "run_times": {"this_calculation": ["Our DFT code, revPBE+D3 DFPT Γ-point phonons, permittivity and Born charges with their ground state (12 atoms, 60 k-points, 72-point k-mesh for the field's response in a reduced basis): 89 s on 16 vCPUs (AMD EPYC)."]}}